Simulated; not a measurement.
{"formula": "Sc3Mn2RhGe3", "space_group": "Amm2", "property": "magnetic moments under pressure", "method": {"name": "r²SCAN, from cells of slightly less and more volume with the shape and atoms relaxed, at 0 K", "program": "dft", "known_error": "In our tests of r²SCAN on three strongly magnetic metals, the net moment's fall with pressure was within 12% of the measured one in two of them, but three times too small in YFe₂, and in 29 crystals whose d ln m/d ln V was 1 or more, another meta-GGA found no magnetic order in half, and typically differed by a factor of two in the rest."}, "notes": ["The remaining notes are on the crystal's structure and ground state.", "r²SCAN can give a metal moments that are too large, or that the real one lacks, and can choose the wrong order."], "caution": "The crystal's structure or ground state is in some doubt; see the notes after the results.", "values": {"log_moment_slope_with_log_volume": 0.68, "hydrostatic_bulk_modulus_GPa": 106}, "structure": {"cell": {"a": 4.009, "b": 11.615, "c": 6.6}, "sites": [["Sc", "2a", 0, 0, 0], ["Sc", "4d", 0, 0.207, 0.3466], ["Mn", "4e", 0.5, 0.1186, 0.6743], ["Rh", "2b", 0.5, 0, 0.313], ["Ge", "2a", 0, 0, 0.5582], ["Ge", "4e", 0.5, 0.1672, 0.0572]], "relaxed_in": "r²SCAN", "starting_structure": "a calculated one from the Open Quantum Materials Database"}, "ground_state": {"method": "r²SCAN", "program": "dft", "energy_above_hull_meV_per_atom": 0, "magnetic_order": "antiferromagnetic"}, "notes_on_the_results": {"notes": ["With 2% less and more volume (steps of 0.02 in ln V), and the shape and atoms relaxed, in the same magnetic order, the pressure changes by +2.21 and −2.03 GPa, which is a bulk modulus of 106 GPa. Each 1% of volume changes a by 0.33%, b by 0.38% and c by 0.28%.", "The integral of the spin density's size, which is 0.97 μB per atom, changes by −1.40% when squeezed and by +1.31% when stretched, so d ln m/d ln V is 0.68.", "The remaining notes are on the crystal's structure and ground state.", "In its magnetic order, a distortion shifts atoms by up to 0.03 Å, which is averaged out in the structure that is given."]}, "run_times": {"this_property": ["r²SCAN relaxation in a fixed cell, 6 runs (36 atoms, 162 k-points, spin-polarised): from 2.8 min (1 step) to 7.5 min (4 steps) on 16 vCPUs (AMD EPYC), summing to 27 min."]}}